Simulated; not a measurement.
{"material": "amorphous Si₀.₈Ta₀.₂O₂.₁ on InAs", "family": "amorphous insulators on silicon, germanium and other cubic channels", "design": {"channel": "InAs", "host": "Si", "guest": "Ta", "share": 0.2, "nitrogen": 0}, "what": "one cell of amorphous Si₀.₈Ta₀.₂O₂.₁", "formula": "Ta8O84Si32", "method": "Quenched from the melt with the learned potential PET-MAD, which also gave the vibrations, and relaxed with its cell in r²SCAN (our DFT code). The gap with vibrations is from one snapshot, so its difference from the gap at rest is noisy. A gap is at Γ. It passes over one filled level for every 20 anions, and up to as many empty ones that are spread over fewer than ten atoms. The optical permittivity is from r²SCAN in VASP.", "check_against_measurements": {"summary": "This method failed its check, against internal photoemission from one group on 12 channels and photoemission from seven groups on silicon. Between channels, a change in the insulator's conduction edge over the channel's valence edge was 0.68 eV off (root mean square), where 0.5 was allowed and predicting no change gives 0.70. A change of insulator was 0.69 eV off for electrons, against 0.64, and 0.87 for holes, against 0.92. Without silica, both were about twice as far off as predicting no change. Against internal photoemission, the conduction edges of insulators other than silica lay 0.5 eV too low on silicon, on average, and 0.5 eV too high on germanium. Barriers for holes were 0.7 eV too high on average, and Al₂O₃'s and HfO₂'s on silicon 0.9 to 2.3 eV too high. Nine of the alloy channels weren't compared, SiGe among them. The channel's gap, which the barrier for electrons subtracts, is unchecked, as are the density, the permittivity and the bonds.", "properties": {}}, "caveats": ["By our own rule, a cell is partly crystallised if its cations' strongest Bragg peak is over half a perfect crystal's. Glassy ones have 0.15 to 0.4 of it, and some lie between.", "The hybrid's gaps of these glasses can miss those of real films by about 2 eV either way. Silica's is 9.9 eV against a measured 8.9 (Afanas'ev and Stesmans, 2000)."], "quench_ps": 13.8, "partly_crystallised": false, "density_g_cm3": 3.104, "optical_permittivity_zz": 2.346, "gap_ev": {"r2scan": 4.8, "hse06": 6.04, "dielectric_dependent_pbe0": 8.652, "dielectric_dependent_pbe0_with_vibrations": 8.349}, "cations": {"Si": {"anions_around": 4.0, "median_bond_angstrom": 1.619}, "Ta": {"anions_around": 5.125, "median_bond_angstrom": 1.912}}, "largest_force_left_ev_angstrom": 0.042, "structure_from_learned_potential": {"lattice_angstrom": [[12.403, 0.0, 0.0], [0.0, 12.403, 0.0], [0.0, 0.0, 12.403]], "sites_fractional": [["Si", 0.9147, 0.5862, 0.4005], ["O", 0.5868, 0.2334, 0.5812], ["O", 0.6322, 0.6422, 0.7299], ["O", 0.0309, 0.0638, 0.835], ["Ta", 0.3688, 0.3844, 0.7086], ["Si", 0.6134, 0.6467, 0.8582], ["O", 0.7462, 0.9714, 0.8756], ["O", 0.226, 0.4828, 0.0502], ["Si", 0.6387, 0.2491, 0.0652], ["Si", 0.2899, 0.2526, 0.2244], ["Ta", 0.3006, 0.1778, 0.8519], ["O", 0.8922, 0.1691, 0.1833], ["O", 0.0656, 0.8442, 0.3697], ["O", 0.5488, 0.5349, 0.1205], ["O", 0.9705, 0.3181, 0.5542], ["Si", 0.876, 0.4082, 0.5799], ["Si", 0.8519, 0.8482, 0.6025], ["O", 0.0635, 0.477, 0.8427], ["Si", 0.7642, 0.9278, 0.9973], ["Ta", 0.3617, 0.7704, 0.1696], ["O", 0.8755, 0.8967, 0.4862], ["Ta", 0.2631, 0.3382, 0.0286], ["O", 0.2998, 0.5266, 0.7478], ["O", 0.1892, 0.2241, 0.9491], ["O", 0.3871, 0.8122, 0.0217], ["O", 0.705, 0.2595, 0.4028], ["O", 0.762, 0.2466, 0.0253], ["O", 0.9084, 0.5779, 0.067], ["O", 0.5312, 0.166, 0.3392], ["O", 0.8633, 0.7023, 0.4158], ["O", 0.2764, 0.5222, 0.2584], ["O", 0.7108, 0.6774, 0.1429], ["O", 0.1053, 0.5425, 0.5981], ["Si", 0.9576, 0.6135, 0.1849], ["O", 0.7409, 0.7789, 0.6098], ["O", 0.3433, 0.2285, 0.7167], ["O", 0.2996, 0.9051, 0.204], ["O", 0.5092, 0.7268, 0.1898], ["O", 0.1204, 0.6924, 0.757], ["Si", 0.5782, 0.1088, 0.6225], ["Ta", 0.4331, 0.916, 0.6733], ["O", 0.0958, 0.1179, 0.6486], ["O", 0.57, 0.3461, 0.0108], ["O", 0.8995, 0.5401, 0.2788], ["Si", 0.9553, 0.4084, 0.8116], ["Si", 0.857, 0.4638, 0.0324], ["O", 0.3735, 0.2899, 0.1242], ["Si", 0.1157, 0.0271, 0.7431], ["Si", 0.6525, 0.1949, 0.302], ["Ta", 0.9292, 0.8343, 0.3457], ["O", 0.8722, 0.43, 0.9062], ["O", 0.3778, 0.162, 0.4811], ["O", 0.5496, 0.0383, 0.5127], ["O", 0.4175, 0.9948, 0.3474], ["O", 0.686, 0.0716, 0.683], ["Si", 0.5687, 0.5493, 0.4288], ["O", 0.5292, 0.7424, 0.8823], ["O", 0.9904, 0.2805, 0.7909], ["Si", 0.6034, 0.472, 0.0195], ["Si", 0.7797, 0.0286, 0.7626], ["O", 0.3801, 0.8645, 0.8074], ["O", 0.7938, 0.0227, 0.0794], ["O", 0.9081, 0.4532, 0.6989], ["O", 0.1381, 0.7453, 0.5577], ["Si", 0.2067, 0.5628, 0.1547], ["Si", 0.4681, 0.088, 0.4221], ["O", 0.9135, 0.367, 0.1009], ["Si", 0.49, 0.0571, 0.015], ["Si", 0.8823, 0.2424, 0.0765], ["O", 0.6005, 0.6366, 0.5204], ["O", 0.6256, 0.586, 0.3156], ["O", 0.8496, 0.9457, 0.6925], ["O", 0.5921, 0.1344, 0.026], ["O", 0.0456, 0.6014, 0.4117], ["O", 0.7298, 0.4709, 0.0491], ["O", 0.2566, 0.6768, 0.1156], ["O", 0.2884, 0.1227, 0.2374], ["Si", 0.9541, 0.167, 0.8545], ["Si", 0.6283, 0.7158, 0.6207], ["O", 0.1074, 0.9042, 0.7062], ["O", 0.72, 0.0877, 0.2726], ["O", 0.7619, 0.3483, 0.5863], ["O", 0.846, 0.8219, 0.011], ["O", 0.9423, 0.7372, 0.2149], ["Si", 0.5991, 0.6313, 0.1956], ["O", 0.1885, 0.2576, 0.493], ["Si", 0.3291, 0.5925, 0.3578], ["Si", 0.7393, 0.7448, 0.0348], ["O", 0.9499, 0.7713, 0.6496], ["Si", 0.1341, 0.6288, 0.4998], ["O", 0.5045, 0.4077, 0.7218], ["Si", 0.362, 0.0154, 0.2309], ["O", 0.6392, 0.2674, 0.1947], ["O", 0.327, 0.9221, 0.5838], ["O", 0.6613, 0.8537, 0.0374], ["O", 0.5123, 0.9563, 0.9376], ["Si", 0.8269, 0.0557, 0.2028], ["O", 0.3993, 0.1258, 0.9487], ["O", 0.8901, 0.9622, 0.2615], ["Si", 0.6596, 0.3194, 0.5108], ["O", 0.5337, 0.8076, 0.6309], ["O", 0.3364, 0.3432, 0.8865], ["O", 0.7221, 0.6735, 0.9264], ["O", 0.4416, 0.5446, 0.4002], ["Ta", 0.0992, 0.2657, 0.6114], ["O", 0.4496, 0.029, 0.1346], ["O", 0.2509, 0.5923, 0.461], ["O", 0.0824, 0.5744, 0.1784], ["Si", 0.4527, 0.8412, 0.9153], ["O", 0.8412, 0.1383, 0.7985], ["O", 0.2328, 0.0531, 0.7957], ["Si", 0.3177, 0.2769, 0.4665], ["O", 0.1831, 0.2947, 0.1611], ["O", 0.3395, 0.7134, 0.3125], ["O", 0.3195, 0.3077, 0.3388], ["O", 0.8731, 0.4995, 0.4896], ["Ta", 0.1525, 0.5442, 0.7391], ["O", 0.4835, 0.0626, 0.7014], ["O", 0.3575, 0.3675, 0.5509], ["Si", 0.0777, 0.7834, 0.6672], ["O", 0.5728, 0.5325, 0.9079], ["O", 0.1688, 0.3663, 0.6945], ["O", 0.9555, 0.1936, 0.9804], ["O", 0.6005, 0.4288, 0.4712]]}, "structure_after_r2scan": {"lattice_angstrom": [[13.231, 0.223, -0.253], [0.223, 12.274, -0.11], [-0.253, -0.11, 12.164]], "sites_fractional": [["Si", 0.9452, 0.5769, 0.3973], ["O", 0.6086, 0.2523, 0.5829], ["O", 0.6321, 0.6502, 0.7196], ["O", 0.027, 0.0553, 0.8498], ["Ta", 0.3518, 0.362, 0.7321], ["Si", 0.6085, 0.6504, 0.8478], ["O", 0.7412, 0.9759, 0.8795], ["O", 0.2099, 0.4877, 0.0507], ["Si", 0.6363, 0.2452, 0.0529], ["Si", 0.2944, 0.2586, 0.2324], ["Ta", 0.282, 0.1605, 0.8689], ["O", 0.8734, 0.1736, 0.1978], ["O", 0.0559, 0.8455, 0.3734], ["O", 0.5579, 0.5346, 0.1014], ["O", 0.9752, 0.2923, 0.5512], ["Si", 0.8932, 0.3961, 0.5703], ["Si", 0.8499, 0.8366, 0.6063], ["O", 0.0626, 0.4651, 0.8501], ["Si", 0.7569, 0.9307, 0.0027], ["Ta", 0.3643, 0.7737, 0.1503], ["O", 0.8721, 0.89, 0.4918], ["Ta", 0.2491, 0.341, 0.0375], ["O", 0.2857, 0.5067, 0.772], ["O", 0.1805, 0.2196, 0.9603], ["O", 0.3777, 0.8161, 0.9975], ["O", 0.6991, 0.2748, 0.392], ["O", 0.7541, 0.2387, 0.0246], ["O", 0.904, 0.5762, 0.0626], ["O", 0.5334, 0.1769, 0.3418], ["O", 0.8904, 0.6918, 0.4204], ["O", 0.2651, 0.5392, 0.2588], ["O", 0.6995, 0.6815, 0.1449], ["O", 0.1361, 0.5332, 0.5931], ["Si", 0.9607, 0.6194, 0.1766], ["O", 0.7486, 0.7646, 0.6001], ["O", 0.3079, 0.2075, 0.7276], ["O", 0.3209, 0.9153, 0.1927], ["O", 0.5035, 0.7279, 0.1647], ["O", 0.1094, 0.675, 0.7633], ["Si", 0.5923, 0.13, 0.6273], ["Ta", 0.4599, 0.944, 0.6639], ["O", 0.0981, 0.1024, 0.6626], ["O", 0.5789, 0.3465, 0.9921], ["O", 0.9279, 0.5358, 0.2709], ["Si", 0.9608, 0.4005, 0.8144], ["Si", 0.8518, 0.4637, 0.026], ["O", 0.3631, 0.3082, 0.1335], ["Si", 0.1083, 0.0134, 0.7624], ["Si", 0.6444, 0.2, 0.2984], ["Ta", 0.9277, 0.8324, 0.3507], ["O", 0.8753, 0.4297, 0.8994], ["O", 0.3902, 0.167, 0.4826], ["O", 0.5619, 0.0534, 0.5174], ["O", 0.4398, 0.9977, 0.347], ["O", 0.6927, 0.0799, 0.6866], ["Si", 0.5588, 0.5601, 0.4239], ["O", 0.5196, 0.7389, 0.8729], ["O", 0.9881, 0.2692, 0.8056], ["Si", 0.6117, 0.4716, 0.9999], ["Si", 0.7796, 0.027, 0.767], ["O", 0.3928, 0.8804, 0.782], ["O", 0.7879, 0.0247, 0.0877], ["O", 0.9255, 0.4424, 0.6926], ["O", 0.1256, 0.7424, 0.566], ["Si", 0.1999, 0.5809, 0.1494], ["Si", 0.4793, 0.0967, 0.4239], ["O", 0.8955, 0.3645, 0.1027], ["Si", 0.4927, 0.0558, 0.0114], ["Si", 0.8667, 0.2383, 0.083], ["O", 0.5884, 0.6579, 0.5091], ["O", 0.6065, 0.5896, 0.307], ["O", 0.8382, 0.9332, 0.6999], ["O", 0.5862, 0.1342, 0.008], ["O", 0.0675, 0.5924, 0.4077], ["O", 0.7313, 0.4747, 0.0301], ["O", 0.2566, 0.6851, 0.1036], ["O", 0.3141, 0.1285, 0.2365], ["Si", 0.9508, 0.1592, 0.866], ["Si", 0.6343, 0.7276, 0.6128], ["O", 0.0953, 0.8904, 0.7228], ["O", 0.7117, 0.0897, 0.278], ["O", 0.7773, 0.3607, 0.5694], ["O", 0.8291, 0.8178, 0.0164], ["O", 0.929, 0.7411, 0.2124], ["Si", 0.5925, 0.6337, 0.1829], ["O", 0.1953, 0.2339, 0.4968], ["Si", 0.3308, 0.6067, 0.3549], ["Si", 0.726, 0.7499, 0.0375], ["O", 0.946, 0.7618, 0.6569], ["Si", 0.1477, 0.6288, 0.5014], ["O", 0.4805, 0.3644, 0.7511], ["Si", 0.3857, 0.0199, 0.228], ["O", 0.6271, 0.2637, 0.1842], ["O", 0.3679, 0.9484, 0.5601], ["O", 0.6578, 0.8654, 0.0414], ["O", 0.5108, 0.9525, 0.932], ["Si", 0.8158, 0.0592, 0.215], ["O", 0.3894, 0.1157, 0.9602], ["O", 0.8789, 0.9655, 0.276], ["Si", 0.6696, 0.3353, 0.5064], ["O", 0.5621, 0.8359, 0.6324], ["O", 0.3209, 0.328, 0.8995], ["O", 0.7062, 0.6806, 0.9251], ["O", 0.4372, 0.5494, 0.3992], ["Ta", 0.1027, 0.2442, 0.6076], ["O", 0.4713, 0.0301, 0.1375], ["O", 0.261, 0.6234, 0.4597], ["O", 0.0826, 0.6061, 0.1625], ["Si", 0.4484, 0.8439, 0.8985], ["O", 0.8469, 0.13, 0.8022], ["O", 0.2182, 0.0316, 0.8227], ["Si", 0.3126, 0.271, 0.477], ["O", 0.1866, 0.2902, 0.17], ["O", 0.3528, 0.7202, 0.2977], ["O", 0.3112, 0.3153, 0.3518], ["O", 0.9099, 0.4846, 0.4797], ["Ta", 0.1483, 0.5259, 0.7454], ["O", 0.5007, 0.0936, 0.7035], ["O", 0.3389, 0.3603, 0.5709], ["Si", 0.0663, 0.7705, 0.6771], ["O", 0.5792, 0.5304, 0.8856], ["O", 0.151, 0.3525, 0.6966], ["O", 0.942, 0.1826, 0.9951], ["O", 0.6039, 0.4456, 0.4757]]}, "run_times": ["r²SCAN and HSE06 on the channel's crystal in our DFT code (8 atoms): 52 s on 16 vCPUs (AMD EPYC).", "melt, quench and vibrations of the glass with PET-MAD, 6 runs (124 atoms): 1,035 to 2,204 s each on 4 vCPUs (AMD EPYC, Intel Xeon).", "r²SCAN relaxation of the glass in our DFT code, 6 runs (124 atoms): 179 to 843 s each on 16 vCPUs (AMD EPYC).", "levels of the glass in our DFT code, once with HSE06 and twice with dielectric-dependent PBE0, 6 runs (124 atoms): 319 to 1,192 s each on 16 vCPUs (AMD EPYC, Intel Xeon).", "melt and quench of the insulator on the channel with PET-MAD, 10 runs (255 atoms): 1,071 to 1,576 s each on 16 vCPUs (AMD EPYC).", "r²SCAN relaxation of the stack in our DFT code, 10 runs (255 atoms): 406 to 662 s each on 16 vCPUs (AMD EPYC, Intel Xeon)."]}